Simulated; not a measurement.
{"formula": "Li6TiI8", "space_group": "R-3m", "property": "refractive index and optical absorption", "method": {"name": "r²SCAN+U+rVV10 by independent particles, moved to HSE06's gap, without excitons, local fields, phonons or spin–orbit coupling", "program": "dft", "known_error": "We have no test on magnets, and in our tests on 54 other crystals with direct gaps over 1.2 eV, it missed the refractive index measured below the gap by 3% on average."}, "notes": ["In a magnet one shift for all transitions is crude, and those within an ion's own shell, which colour many such crystals, are missing. If p, d or f levels of I form a band edge, spin–orbit coupling mixes them, which can brighten a weak or forbidden transition, though not one that parity forbids, and can shrink the spread between polarisations.", "The onsets share the error of HSE06's gap. In our tests on 44 magnetic insulators of 3d metals, HSE06 missed the measured gap, mostly an edge of absorption, by 0.7 eV on average, and was usually too wide.", "The remaining notes are on the crystal's structure and ground state.", "In our tests on five chlorides and bromides, the gap in r²SCAN with a U was up to 1.5 eV too narrow.", "r²SCAN+U+rVV10 can choose the wrong magnetic order, or give one to a crystal that really has none.", "With a U, an order of the d orbitals can distort a crystal far more than it really does."], "caution": "Some of these results are doubtful; see the notes after them.", "values": {"refractive_index_at_long_wavelengths": 2.03, "electronic_permittivity": 4.11, "refractive_index_at_589_nm": 2.09, "abbe_number": 24, "onset_of_direct_absorption_at_1_per_μm_eV": 4.07, "onset_above_band_gap_eV": 1.32, "onset_of_direct_absorption_at_10_per_μm_eV": 5.16, "direct_absorption_at_589_nm_per_μm": 0, "efficiency_of_an_ideal_solar_cell_0.5_μm_thick_by_direct_absorption_percent": 0.6}, "structure": {"cell": {"a": 8.44, "c": 20.602}, "sites": [["Li", "9d", 0.5, 0, 0.5], ["Li", "9e", 0.5, 0, 0], ["Ti", "3a", 0, 0, 0], ["I", "6c", 0, 0, 0.2498], ["I", "18h", 0.1649, 0.8351, 0.0821]], "relaxed_in": "r²SCAN+U+rVV10 (U = 1.4 eV on Ti)", "starting_structure": "a calculated one from the Open Quantum Materials Database"}, "ground_state": {"method": "r²SCAN+U+rVV10", "program": "dft", "energy_above_hull_meV_per_atom": 2, "magnetic_order": "antiferromagnetic", "kind_of_order_is_decided_in_this_method": false}, "notes_on_the_results": {"notes": ["Every transition is moved up by 0.49 eV, which makes the least direct gap 2.78 eV, as in HSE06. The band gap in HSE06 is 2.75 eV, and without phonons nothing is absorbed between the two.", "The transition across r²SCAN+U+rVV10's least direct gap is forbidden or nearly so: its Kane energy 2|p|²/m is under 0.01 eV. The first transition at that point whose mean Kane energy is 1 eV or more lies 2.77 eV higher.", "Direct absorption that is under 1 per μm, but can still matter in a thick piece, begins at the least direct gap of 2.78 eV.", "Some polarisation reaches 1 per μm at 4.02 eV, and at 4.17 eV all of them do, a spread of 0.14 eV. By axis, it is first reached at 4.17 eV across c and 4.02 eV along c.", "Up to 10 eV, the mean ε₂, smoothed by 0.1 eV, has a peak of 13 at 7.2 eV.", "Sunlight (AM1.5G) offers 3.5 mA/cm² above the band gap of 2.75 eV, of which a film 500 nm thick on a mirror, with no reflection at its front, absorbs 0.3. With only the radiative loss of a perfect absorber with that gap, a film's efficiency would be 0.6%.", "The order of its spins splits polarisations that the given structure makes alike, so the spread of the onsets is unsure, and the birefringence may owe something to that order.", "The remaining notes are on the crystal's structure and ground state.", "The crystal's structure is within 0.1 Å of space group Fm-3m.", "The crystal's relaxation began in space group Fm-3m with 15 atoms in the primitive cell, and didn't keep that symmetry.", "The magnetic order is undecided, since the lowest states are too close to rank with confidence. The spins lie 8.4 Å or more apart and hardly couple, so they would be paramagnetic at all but the lowest temperatures.", "The gap depends on the order: in r²SCAN+U+rVV10 and on the same k-points, another state, with a net moment of 2.0 μB per formula unit, has a gap that is 0.11 eV narrower."]}, "run_times": {"this_property": ["HSE06 single point with band energies, 2 runs (30 atoms, 8 k-points, bands at 6 k-points, spin-polarised): 87 s to 1.9 min each on 32 vCPUs (Intel Xeon).", "PBEsol+U single point, 2 runs (30 atoms, 4 k-points, spin-polarised): 20 to 40 s each on 4 vCPUs (Intel Xeon).", "PBEsol+U search for the lowest filling of the orbitals (30 atoms, 4 k-points, spin-polarised, light settings): 8.0 min on 4 vCPUs (Intel Xeon).", "r²SCAN+U+rVV10 single point with independent-particle optics (30 atoms, 64 k-points, 326 bands, k·p interpolation between the k-points, spin-polarised): 2.8 min on 16 vCPUs (AMD EPYC).", "r²SCAN+U+rVV10 single point with independent-particle optics (30 atoms, 64 k-points, 1 k-point for the optics, 65 empty bands, spin-polarised): 3.4 min on 16 vCPUs (Intel Xeon).", "Together these used 4.0 vCPU-hours."]}}